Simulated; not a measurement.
{"formula": "Ru4ZnAl5", "space_group": "P4/mmm", "property": "electric field gradients and quadrupole couplings", "method": {"name": "r²SCAN", "program": "dft", "known_error": "In our tests on 74 crystals, 83 quadrupole couplings of various elements lay typically 10% from the measured ones, and within 25% four times in five, though small ones can be far off."}, "notes": ["The gradients are for atoms at rest. Vzz is the tensor's principal value of largest size. A coupling is the size of eQVzz/h, for the isotope's tabulated quadrupole moment Q (Stone, IAEA, INDC(NDS)-0833, 2021). A site's number counts its element's sites in the structure's order."], "caution": "Some of these results are doubtful; see the notes after them.", "values": {"sites": {"Ru1": {"Vzz_1e21_V_per_m2": 3.07, "asymmetry": 0.0, "isotope": "101Ru", "quadrupole_coupling_size_MHz": 34.1, "highest_NQR_line_MHz": 10.2}, "Ru2": {"Vzz_1e21_V_per_m2": -1.93, "asymmetry": 0.0, "isotope": "101Ru", "quadrupole_coupling_size_MHz": 21.5, "highest_NQR_line_MHz": 6.44}, "Zn": {"Vzz_1e21_V_per_m2": -6.16, "asymmetry": 0.0, "isotope": "67Zn", "quadrupole_coupling_size_MHz": 18.2, "highest_NQR_line_MHz": 5.45}, "Al1": {"Vzz_1e21_V_per_m2": -0.11, "asymmetry": 0.0, "Vzz_axis": "along c (towards a neighbouring Al)", "isotope": "27Al", "quadrupole_coupling_size_MHz": 0.378, "highest_NQR_line_MHz": 0.113}, "Al2": {"Vzz_1e21_V_per_m2": 0.77, "asymmetry": 0.0, "Vzz_axis": "along c (towards a neighbouring Al)", "isotope": "27Al", "quadrupole_coupling_size_MHz": 2.72, "highest_NQR_line_MHz": 0.816}, "Al3": {"Vzz_1e21_V_per_m2": -0.16, "asymmetry": 0.0, "Vzz_axis": "along c (towards a neighbouring Al)", "isotope": "27Al", "quadrupole_coupling_size_MHz": 0.572, "highest_NQR_line_MHz": 0.172}}}, "structure": {"cell": {"a": 3.053, "c": 14.488}, "sites": [["Ru", "2g", 0, 0, 0.193], ["Ru", "2g", 0, 0, 0.3984], ["Zn", "1a", 0, 0, 0], ["Al", "1d", 0.5, 0.5, 0.5], ["Al", "2h", 0.5, 0.5, 0.1079], ["Al", "2h", 0.5, 0.5, 0.3]], "relaxed_in": "r²SCAN", "starting_structure": "a calculated one from the Alexandria database"}, "ground_state": {"method": "r²SCAN", "program": "dft", "energy_above_hull_meV_per_atom": 72, "magnetic_order": "none"}, "notes_on_the_results": {"notes": ["By Löwdin's projections, Al1's p orbital along the axis of Vzz holds 0.71 electrons, and the two across it 0.70 each on average; Al2's p orbital along the axis of Vzz holds 0.85 electrons, and the two across it 0.80 each on average; Al3's p orbital along the axis of Vzz holds 0.71 electrons, and the two across it 0.71 each on average. These counts move charge from anions to cations, so they compare only between sites with like neighbours, and to about 0.03 electron. In our tests an imbalance of under 0.2 electron followed the gradient poorly.", "At Ru1, Ru2 and Zn, a coarser mesh of k-points may change the gradient by up to a quarter, or by 0.04 × 10²¹ V/m² where it is small."]}, "run_times": {"this_property": ["r²SCAN single point with electric field gradients (10 atoms, 2,888 k-points): 13 s on 16 vCPUs (AMD EPYC).", "r²SCAN single point with electric field gradients (10 atoms, 1,350 k-points): 25 s on 4 vCPUs (AMD EPYC).", "r²SCAN single point (10 atoms, 676 k-points): 17 s on 4 vCPUs (AMD EPYC).", "Together these used 6.3 vCPU-minutes."]}}